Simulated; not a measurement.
{"formula": "Te17Se12", "space_group": "P1", "property": "effective masses", "method": {"name": "r²SCAN+rVV10 without spin–orbit coupling or phonons, as the bare bands' conductivity masses, averaged over each edge's carriers at 300 K", "program": "The DFT code and BoltzTraP2 26.3.1", "known_error": "In our tests against HSE06 with spin–orbit coupling, r²SCAN's mean masses were 8% off for the electrons of 12 semiconductors and 13% off for the holes of nine, which were mostly too light."}, "notes": ["A carrier's mass is the harmonic mean over directions.", "The distance to the next band is the least at one k-point, among the states within 0.1 eV of the edge.", "Spin–orbit coupling on its heavy atoms can change the masses markedly.", "Coordinates of k are in the reciprocal axes of the conventional cell.", "The remaining notes are on the crystal's structure and ground state.", "Without spin–orbit coupling, a narrow gap in r²SCAN+rVV10 of a compound of Sb, Te, Hg or Tl can be too wide as well as too narrow."], "caution": "The crystal's structure or ground state is in some doubt; see the notes after the results.", "values": {"electron_mass_mₑ": 1.8, "electron_masses_by_direction_mₑ": {"at 20° from the normal to the ac plane": 1.2, "at 6° from c": 1.7, "at 19° from a": 3.9}, "electron_density_of_states_mass_mₑ": 2.3, "effective_density_of_conduction_states_at_300_K_per_cm3": 9e+19, "conduction_bottom_at": "near k = (0.27, 0.28, −0.41)", "distance_to_the_next_conduction_band_eV": 0.11, "hole_mass_mₑ": 1.2, "hole_masses_by_direction_mₑ": {"at 7° from [1−1−1]": 0.5, "at 20° from [101]": 2.6, "at 11° from [110]": 6.5}, "hole_density_of_states_mass_mₑ": 2.3, "effective_density_of_valence_states_at_300_K_per_cm3": 9e+19, "valence_top_at": "near k = (0.16, 0.32, −0.27)", "distance_to_the_next_valence_band_eV": 0.11}, "structure": {"cell": {"a": 10.104, "b": 11.269, "c": 11.452, "alpha": 120.46, "beta": 97.65, "gamma": 107.41}, "sites": [["Te", "1a", 0, 0, 0], ["Te", "1a", -0.0047, 0.153, 0.4263], ["Te", "1a", 0.1257, 0.4311, 0.9734], ["Te", "1a", 0.1343, 0.7066, 0.5882], ["Te", "1a", 0.1198, 0.6983, 0.3438], ["Te", "1a", 0.2851, 1.0415, 0.3173], ["Te", "1a", 0.4146, 0.7624, 0.7158], ["Te", "1a", 0.3846, 0.4607, 0.3179], ["Te", "1a", 0.3763, 0.7765, 0.0582], ["Te", "1a", 0.4329, 0.4399, 0.0771], ["Te", "1a", 0.5309, 0.11, 0.9454], ["Te", "1a", 0.5588, 0.6309, 0.9238], ["Te", "1a", 0.5396, 1.0219, 0.6021], ["Te", "1a", 0.6796, 0.5469, 0.4618], ["Te", "1a", 0.6354, 0.2024, 0.509], ["Te", "1a", 0.7936, 0.4969, 0.7742], ["Te", "1a", 0.8077, 1.0284, 0.7023], ["Se", "1a", 0.0603, 0.3884, 0.162], ["Se", "1a", 0.0472, 0.8376, 0.0765], ["Se", "1a", 0.1651, 0.3909, 0.6632], ["Se", "1a", 0.1956, 1.0134, 0.5025], ["Se", "1a", 0.3015, 0.1434, 0.8802], ["Se", "1a", 0.3989, 0.4751, 0.6296], ["Se", "1a", 0.4883, 1.0718, 0.1423], ["Se", "1a", 0.5879, 0.7943, 0.2229], ["Se", "1a", 0.8163, 0.7974, 0.4898], ["Se", "1a", 0.7865, 1.033, 0.0893], ["Se", "1a", 0.8504, 0.424, 0.9423], ["Se", "1a", 0.897, 0.2784, 0.315]], "relaxed_in": "r²SCAN+rVV10", "starting_structure": "a calculated one from the Alexandria database"}, "ground_state": {"method": "r²SCAN+rVV10", "program": "dft", "energy_above_hull_meV_per_atom": 124, "magnetic_order": "none"}, "notes_on_the_results": {"notes": ["The remaining notes are on the crystal's structure and ground state.", "The crystal's relaxation moved far from the starting structure."]}, "run_times": {"this_property": ["r²SCAN+rVV10 single point with band energies, 6 runs (29 atoms, 3×3×3 k-mesh): from 32 s (bands at 2 k-points) to 7.1 min (bands at 320 k-points) on 16 vCPUs (AMD EPYC), summing to 26 min.", "BoltzTraP2, band interpolation and Boltzmann transport (29 atoms, 8 bands, 513 irreducible k-points): 6 s on 4 vCPUs (AMD EPYC).", "Together these used 6.8 vCPU-hours."]}}